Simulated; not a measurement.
{"formula": "YBi(PO4)2", "space_group": "I-4m2", "property": "point defect", "of": {"defect": "N on O's site", "site": ["O", "8i", 0.1696, 0, 0.6606]}, "method": {"name": "r²SCAN supercell at one k-point, searched from several starting structures in PBEsol, relaxed in VASP, given its energies by single points in our DFT code, corrected for its size, and set against HSE06's band edges", "program": "VASP 6.6.1 for the supercells' structures, with our DFT code for their energies, our DFT code for the band edges and the permittivity, and pydefect 0.10.1 for the correction", "known_error": "Twenty-four acceptors' levels were 0.26 eV from measured ones on average, and mostly too deep; formation energies were 0.5 eV off for Schottky and Frenkel pairs, nearly all in halides, and a like calculation of neutral oxygen vacancies was 0.8 eV off. All those tests but the oxygen vacancies' had VASP's energies for the supercells, and not our DFT code's. The cells weren't relaxed again in our DFT code, which would usually change the energies only slightly. A capture's relaxation and emission peak are more sensitive to that."}, "notes": ["Charges from +1 to −1 were calculated, in a supercell of 72 atoms whose images lie 9.9 Å apart. There, at one mean-value k-point, away from Γ, VASP relaxed eleven defect structures with PBEsol, and then, with r²SCAN, the best at each charge that the defect held. A relaxation stops, often at its first step in the second functional, once it is predicted to gain under 4 meV more in the first or 8 meV in the second, and that gain is counted. One that runs out of steps may have up to 50 meV left. The size correction (after Kumagai and Oba) uses a static permittivity of 13.4 to 16.6 by axis. Of two sites it is on the one that is lowest at a charge of −1, by 0.01 eV in PBEsol. Its other charges were started only there, and on another site its levels may differ.", "Each charge's spin was chosen at a k-point that splits degenerate levels, and in PBEsol unless another came close there, so a higher one may be the true one. Only the nearest neighbours are listed, so longer bonds may be left out. In such a compound of Bi, HSE06's gap may be too wide as well as too narrow, and the levels' depths err with it. The edges' error also passes into the formation energies of charged states, and of those with a shallow or localised carrier.", "The remaining notes are on the crystal's structure and ground state.", "With spin–orbit coupling a gap in r²SCAN is usually too narrow, so it needn't be nearer the real one than the gap without."], "values": {"host_band_gap_eV": 6.24, "stable_charges": [1, 0, -1], "transition_levels": [{"charges": "+1/0", "above_valence_band_eV": null, "below_conduction_band_eV": null}, {"charges": "0/-1", "above_valence_band_eV": 1.75, "below_conduction_band_eV": 4.49}], "formation_energy_with_fermi_level_at_valence_band_top_eV": {"+1": null, "0": 3.09, "-1": 4.84}, "formation_energy_with_fermi_level_in_mid_gap_eV": 1.72, "growth_for_these_energies": {"favours_the_defect": "most", "chemical_potentials_from_elements_at_0_K_eV": {"N": -1.03, "O": -3.07}, "in_equilibrium_with": ["the phases into which the crystal would decompose, in its place", "elemental Bi", "N₂ gas at 1000 K and 1 bar", "solid BiPO₄ from the Materials Project", "solid Bi₂P₄O₁₃ from the Materials Project"]}, "unpaired_electrons": {"+1": null, "0": 1, "-1": 0}, "capture_of_a_carrier": {"charge_before": 0, "captures": "electron", "zero_phonon_line_eV": 4.49, "relaxation_energy_eV": 1.47, "mean_phonon_energy_meV": 72, "huang_rhys_factor": null, "classical_barrier_to_nonradiative_capture_eV": null, "emission_peak_if_radiative_eV": 3.02, "emission_width_at_300_K_eV": 0.81}}, "structure": {"cell": {"a": 7.015, "c": 6.11}, "sites": [["Y", "2a", 0, 0, 0], ["Bi", "2c", 0, 0.5, 0.25], ["P", "2b", 0, 0, 0.5], ["P", "2d", 0, 0.5, 0.75], ["O", "8i", 0.1696, 0, 0.6606], ["O", "8i", 0.3247, 0, 0.0966]], "relaxed_in": "r²SCAN", "starting_structure": "a calculated one, made by putting other elements into a structure from the Materials Project or the Crystallography Open Database and relaxing it with the learned potential PET-OMat"}, "ground_state": {"method": "r²SCAN", "program": "our DFT code", "energy_above_hull_meV_per_atom": 22, "magnetic_order": "none"}, "notes_on_the_results": {"notes": ["Aligned by the mean electrostatic potential, HSE06's valence-band top lies 0.58 eV below r²SCAN's, and its conduction-band bottom 0.23 eV above r²SCAN's, whose gap is 5.43 eV with the supercell's settings. These values leave out spin–orbit coupling, which narrows the ground state's gap by 1.26 eV. Unless it is said below, a deep level stays put while those edges move, so its depth changes by that edge's shift.", "The formation energies and levels are from single points in our DFT code with r²SCAN, at the same k-point, on the structures that VASP relaxed: the perfect cell's and the defect's at charges of +1, 0 and −1. The elements' energies are our DFT code's too, as the chemical potentials are. The structures, the spins, the orbitals that decide which states count and the relaxation that follows a capture are VASP's. So are r²SCAN's own gap and band edges above, and the energy by which the perfect crystal traps a carrier, which therefore compares only roughly with the energies here.", "At a charge of −1, it has 1 P at 1.56 Å, 1 Bi at 2.14 Å and 1 Y at 2.29 Å, where O had 1 P at 1.54 Å and 1 Y at 2.39 Å. At a charge of 0, with one unpaired electron and 75% of the atoms' spin on one N, it has 1 P at 1.64 Å, 1 Bi at 2.36 Å and 1 Y at 2.43 Å, where O had 1 P at 1.54 Å, 1 Bi at 2.38 Å and 1 Y at 2.39 Å. At a charge of +1, with two unpaired electrons and 70% of the atoms' spin on one N, it has 1 P at 1.68 Å, where O had 1 P at 1.54 Å.", "These energies put the crystal 22 meV per atom above its competing phases of other formulas, which is within the functional's error, so it is taken as level with them, which narrows the chemical potentials' range or fixes them.", "At a charge of 0 the defect can capture an electron from the conduction-band bottom, which frees 4.49 eV. The atoms then move, by 3.6 amu^½ Å in mass-weighted distance, and give 1.47 eV to phonons, so the emission peaks at 3.02 eV. Of that relaxation, 0.46 eV is the correction for the cell's size, mostly for the ions' polarisation beyond it. The motion and its forces are only those within the cell. By the forces that set off that motion, the phonons' mean energy is 72 meV. That makes the band 0.76 eV wide at half its height in the cold, and 0.81 eV at 300 K. The classical barrier to capture and the Huang–Rhys factor are too sensitive to the small forces that were left on the initial structure to be given. Any error in HSE06's gap passes into these energies. Stiff modes rule the phonons' mean energy, so a Huang–Rhys factor made from it would be a lower bound. The electron is taken from its band's edge, though by this method it first traps itself in this crystal, by 0.95 eV, which would lower the zero-phonon line by as much. In our tests in GaN, this method's emission peaks were 0.15 to 0.9 eV too low.", "N₂ and O₂ are taken as no richer than at 1000 K and 1 bar, and all else is at 0 K. With the Fermi level less than 1.40 eV below the conduction-band bottom its energy is below zero, so it would form until it had pushed the Fermi level back.", "With two or more holes, this defect may have a lower structure than the search found, since the atoms around it can then bond or move in more ways than were tried. So the values that this is likeliest to change aren't given, and the others are for the structures that were found.", "The remaining notes are on the crystal's structure and ground state.", "Without spin–orbit coupling, a wide gap in r²SCAN of an oxide of Bi is typically within about 10% of the measured edge of absorption."]}, "run_times": {"this_property": ["Our DFT code, r²SCAN single point, 5 runs: from 8 s (12 atoms, 4×4×4 k-mesh) to 54 s (72 atoms, 1 k-point, spin-polarised) on 4 vCPUs, summing to 2.3 min.", "Our DFT code, HSE06 single point with band energies (12 atoms, 32 k-points, bands at 2 k-points): 12 s on 16 vCPUs (AMD EPYC).", "Our DFT code, r²SCAN single point with band energies (12 atoms, 5×5×5 k-mesh, bands at 4 k-points): 9 s on 4 vCPUs (Intel Xeon).", "Our DFT code, r²SCAN DFPT Γ-point phonons, permittivity and Born charges with their ground state (12 atoms, 4×4×4 k-mesh, further k-points of its own for the field's response): 21 s on 16 vCPUs (AMD EPYC).", "pydefect, finite-size charge corrections, 12 runs: 1 to 3 s each on 4 vCPUs (AMD EPYC), summing to 22 s.", "Its runs, timed or not, include those on the perfect crystal, and any on an element, but not those behind its hull of competing phases."]}}